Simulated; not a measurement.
{"series": "The resistance of grain boundaries in Re (hcp): symmetric tilt about [1-100]", "what_changes": "the tilt angle, which is 0° on (0001). A member keeps its usual name, which may be another description of the same boundary.", "about": "These values are gathered from the members' own records, and the series may have further members that aren't given here. A pair of members is compared in the methods that have both. The methods disagree on it if two put it in opposite orders, each by more than any stated margin, and it's otherwise too close to tell if one is within that margin. Signs are counted likewise. A percentage is null where the mean size is within the margin. Agreement between methods doesn't show that they're right.", "quantities": [{"quantity": "the specific resistance at 300 K, in fΩ m²", "methods_and_checks": ["Landauer transmission from plane-wave DFT, in r²SCAN, PBEsol, LAK (the meta-GGA of Lebeda, Aschebrock and Kümmel) and PBEsol+SOC (with spin–orbit coupling), across one flat, ordered boundary that r²SCAN relaxed from potentials' proposals. The resistance leaves out the perfect crystals' ballistic one. This method missed its lab check. As a share of what measured polycrystals show for each boundary crossed, which is itself uncertain by up to twofold, the median resistance of clean coincidence boundaries was about 90% in Al, 20% in Cu and 20% in Ni. Against less certain measurements it was about 50% in Au and 80% in Mo. Aluminium's coherent twin resisted 9 times as much as in its one measurement, in each of two programs. Earlier studies by this method missed too, as real boundaries in bulk metals resisted more than the calculated ones."], "members": [{"member": "(11-27)[1-100] symmetric tilt boundary, at 50°", "note": "The bicrystal in which it was searched was distorted even in its grains' middles, so thicker grains may have another form. In the transmission's longer slab r²SCAN leaves a force of 0.19 eV/Å on a relaxed atom.", "r²SCAN": 1.02, "PBEsol": 0.984, "LAK": 1.1, "PBEsol+SOC": 1.41}, {"member": "(11-26)[1-100] symmetric tilt boundary, at 57°", "note": "In the transmission's longer slab r²SCAN leaves a force of 0.15 eV/Å on a relaxed atom.", "r²SCAN": 0.84, "PBEsol": 0.805, "LAK": 0.922, "PBEsol+SOC": 1.2}, {"member": "(11-25)[1-100] symmetric tilt boundary, at 66°", "note": "In the transmission's longer slab r²SCAN leaves a force of 0.19 eV/Å on a relaxed atom.", "r²SCAN": 1.0, "PBEsol": 0.967, "LAK": 1.07, "PBEsol+SOC": 1.36}, {"member": "(11-24)[1-100] symmetric tilt boundary, at 78°", "note": "In the transmission's longer slab r²SCAN leaves a force of 0.11 eV/Å on a relaxed atom.", "r²SCAN": 1.12, "PBEsol": 1.08, "LAK": 1.19, "PBEsol+SOC": 1.37}, {"member": "(11-23)[1-100] symmetric tilt boundary, at 94°", "r²SCAN": 0.869, "PBEsol": 0.836, "LAK": 0.964, "PBEsol+SOC": 1.21}, {"member": "(11-22)[1-100] symmetric tilt boundary, at 116°", "r²SCAN": 0.853, "PBEsol": 0.807, "LAK": 0.962, "PBEsol+SOC": 0.997}, {"member": "(22-43)[1-100] symmetric tilt boundary, at 130°", "r²SCAN": 0.995, "PBEsol": 0.945, "LAK": 1.11, "PBEsol+SOC": 1.17}, {"member": "(11-21)[1-100] symmetric tilt boundary, at 146°", "r²SCAN": 0.955, "PBEsol": 0.92, "LAK": 1.05, "PBEsol+SOC": 1.11}, {"member": "(22-41)[1-100] symmetric tilt boundary, at 162°", "note": "Few or none of the search's random starts led straight to this form, so a lower one may well exist.", "r²SCAN": 0.947, "PBEsol": 0.895, "LAK": 1.08, "PBEsol+SOC": 1.09}], "agreement": {"margin": 0.02, "all methods": {"on_each_member's_sign": {"agree": 9, "disagree": 0}, "on_each_pair's_order": {"agree": 18, "disagree": 10, "too_close_to_tell": 8}}, "PBEsol against r²SCAN": {"on_each_member's_sign": {"agree": 9, "disagree": 0}, "on_each_pair's_order": {"agree": 31, "disagree": 0, "too_close_to_tell": 5}, "mean_difference": -0.04, "mean_absolute_difference_as_percent_of_the_mean_size": 4.2, "mean_absolute_difference_in_changes_between_members_as_percent_of_their_mean_size": 8.0}, "LAK against r²SCAN": {"on_each_member's_sign": {"agree": 9, "disagree": 0}, "on_each_pair's_order": {"agree": 27, "disagree": 0, "too_close_to_tell": 9}, "mean_difference": 0.0943, "mean_absolute_difference_as_percent_of_the_mean_size": 9.9, "mean_absolute_difference_in_changes_between_members_as_percent_of_their_mean_size": 23.7}, "PBEsol+SOC against r²SCAN": {"on_each_member's_sign": {"agree": 9, "disagree": 0}, "on_each_pair's_order": {"agree": 22, "disagree": 7, "too_close_to_tell": 7}, "mean_difference": 0.258, "mean_absolute_difference_as_percent_of_the_mean_size": 27.0, "mean_absolute_difference_in_changes_between_members_as_percent_of_their_mean_size": 114.6}}}]}